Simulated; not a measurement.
{"formula": "FeSnSbO6", "space_group": "P4_2nm", "property": "relaxed structure and formation energy", "method": {"name": "r²SCAN+U (U = 2.5 eV on Fe)", "program": "dft", "known_error": "On oxides and halides with a U in our tests, it missed measured formation enthalpies by 0.03 eV per atom and volumes by 1% on average. Its competing phases and elements may have used any of our builds. Put on one zero, their energies agreed within 0.13 meV per atom in nine of ten, but about one magnetic run in fifty ended in another state."}, "notes": ["A learned potential took the relaxation's first steps, and DFT finished it. No distortion of lower symmetry was looked for, except any that an order of spins or orbitals brings, so the crystal may be unstable against one.", "The values with spin–orbit coupling rest on a further run, with no atom moved and the spins started along c. All the others leave it out.", "The hull is built from a list of measured and predicted phases of these elements, in the same method. Most of those were relaxed by a learned potential and then loosely by DFT, which in a few left the potential's cell as it was.", "The energies of the metals with a U, and of O₂, F₂ and Cl₂, each have a shift that is fitted to measured formation enthalpies.", "A label such as O1 counts that element's sites, in the structure's order.", "Its gap is called direct or indirect in the zone of the magnetic cell, which is twice as large as the crystal's primitive cell and folds its bands.", "In our tests on oxides, the gap in r²SCAN with a U missed measured ones by 0.5 eV on average, and was about as often too wide as too narrow.", "r²SCAN+U can choose the wrong magnetic order, or give one to a crystal that really has none."], "structure": {"cell": {"a": 4.686, "c": 9.366}, "sites": [["Fe", "2a", 0, 0, 0], ["Sn", "2a", 0, 0, 0.3321], ["Sb", "2a", 0, 0, 0.666], ["O", "4c", 0.19, 0.19, 0.8298], ["O", "4c", 0.1994, 0.1994, 0.1641], ["O", "4c", 0.195, 0.195, 0.5045]], "relaxed_in": "r²SCAN+U (U = 2.5 eV on Fe)", "before_relaxation": {"source": "a guess, made by putting other elements into another crystal's structure, and relaxing or resizing it with learned potentials", "space_group": "P4_2nm", "cell": {"a": 4.653, "c": 9.248}, "sites": [["Fe", "2a", 0, 0, 0], ["Sn", "2a", 0, 0, 0.3343], ["Sb", "2a", 0, 0, 0.6669], ["O", "4c", 0.1866, 0.1866, 0.8361], ["O", "4c", 0.1962, 0.1962, 0.1625], ["O", "4c", 0.1972, 0.1972, 0.5069]]}}, "values": {"formation_energy_eV_per_atom": -1.79, "energy_above_hull_meV_per_atom": 0, "band_gap_eV": 2.54, "gap_is_direct": true, "least_direct_gap_eV": 2.54, "density_g_per_cm3": 6.34, "volume_Å3_per_atom": 11.43, "magnetic_order": "antiferromagnetic", "kind_of_order_is_decided_in_this_method": true, "net_moment_μB_per_formula_unit": 0.0, "formation_energy_with_spin_orbit_eV_per_atom": -1.783, "band_gap_with_spin_orbit_eV": 2.54, "dimensions_of_bonding": 3, "is_polar": true, "nearest_neighbours_Å": {"Sb–O": 1.98, "Fe–O": 2.02, "Sn–O": 2.05}, "neighbours": {"Fe": "6 O (2 at 2.02 and 4 at 2.03 Å) [FeO₆ octahedron, angles 77 to 101°]", "Sn": "6 O (2 at 2.05, 2 at 2.06 and 2 at 2.07 Å) [SnO₆ octahedron, angles 77 to 101°]", "Sb": "6 O (2 at 1.98 and 4 at 1.99 Å) [SbO₆ octahedron, angles 79 to 100°]", "O1": "1 Sb at 1.98 Å, 1 Fe at 2.03 Å and 1 Sn at 2.05 Å", "O2": "1 Sb at 1.99 Å, 1 Fe at 2.03 Å and 1 Sn at 2.06 Å", "O3": "1 Sb at 1.99 Å, 1 Fe at 2.02 Å and 1 Sn at 2.07 Å"}, "shortest_distances_of_other_pairs_Å": {"Fe–Sn": 3.11, "Sn–Sb": 3.13, "Fe–Sb": 3.13}, "lowest_mixture_of_other_formulas": [{"formula": "FeSbO4", "space_group": "I4_1md", "share_of_atoms": 0.667, "formation_energy_eV_per_atom": -1.694, "structure_is_from": "the Materials Project"}, {"formula": "SnO2", "space_group": "P4_2/mnm", "share_of_atoms": 0.333, "formation_energy_eV_per_atom": -1.968, "structure_is_from": "the Materials Project"}], "energy_above_that_mixture_meV_per_atom": -5}, "notes_on_the_results": {"notes": ["Through its 6 O, Fe shares edges with 1 Sn and 1 Sb, and corners with 4 Sn and 4 Sb. Through its 6 O, Sn shares edges with 1 Fe and 1 Sb, and corners with 4 Fe and 4 Sb. Through its 6 O, Sb shares edges with 1 Fe and 1 Sn, and corners with 4 Fe and 4 Sn.", "The formation energy is relative to Fe's fitted energy, grey Sn, rhombohedral Sb and O₂'s fitted energy.", "Learned potentials relaxed some other structures of this formula and put them higher, and DFT didn't calculate them. The nearest is in space group P-31c, and is estimated to lie about 145 meV per atom higher.", "The relaxed crystal is itself among the listed phases, one built by analogy with a form of CrSnSbO₆.", "Occupations of the d shells' natural orbitals, out of 1 for each spin, with U = 2.5 eV on Fe: Fe, majority 1.00 × 3, 0.99 × 2 and minority 0.25, 0.24, 0.10, 0.09, 0.04."]}, "run_times": {"relaxation_and_ground_state": ["The learned potential PET-OMat, first guess at the structure, which DFT may not use (18 atoms): 8 s on 4 vCPUs (Intel Xeon).", "r²SCAN+U single point, 9 runs: from 13 s (18 atoms, 75 k-points, light settings) to 35 s (36 atoms, 32 k-points, spin-polarised, light settings) on 4 vCPUs (AMD EPYC), summing to 3.5 min.", "r²SCAN+U single point, 5 runs (spin-polarised): from 12 s (36 atoms, 32 k-points, light settings) to 51 s (36 atoms, 96 k-points) on 16 vCPUs (AMD EPYC), summing to 2.0 min.", "r²SCAN+U relaxation, 2 runs (18 atoms, spin-polarised, 6 steps): 16 s (75 k-points) and 20 s (100 k-points) on 16 vCPUs (AMD EPYC).", "r²SCAN+U search for the lowest filling of the orbitals (18 atoms, 18 k-points, spin-polarised, light settings): 44 s on 4 vCPUs (AMD EPYC).", "r²SCAN+U single point with band energies, 3 runs (36 atoms, spin-polarised): from 20 s (24 k-points, bands at 12 k-points) to 98 s (96 k-points, bands at 70 k-points) on 16 vCPUs (AMD EPYC), summing to 3.3 min.", "r²SCAN+U+SOC single point with band energies (36 atoms, 24 k-points, bands at 12 k-points): 4.8 min on 16 vCPUs (AMD EPYC).", "Together these used 3.1 vCPU-hours."]}}